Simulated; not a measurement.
{"formula": "Mg2PtGa6", "space_group": "C2/m", "property": "relaxed structure and formation energy", "method": {"name": "r²SCAN", "program": "dft", "known_error": "On alloys and other crystals with few anions or none in our tests, it missed measured formation enthalpies by 0.05 eV per atom and volumes by 1.5% on average. Its competing phases and elements may have used any of our builds. Put on one zero, their energies agreed within 0.13 meV per atom in nine of ten, but about one magnetic run in fifty ended in another state."}, "notes": ["A learned potential took the relaxation's first steps, and DFT finished it. No distortion of lower symmetry was looked for, except any that an order of spins or orbitals brings, so the crystal may be unstable against one.", "The values with spin–orbit coupling rest on a further run, with no atom moved. All the others leave it out.", "The hull is built from a list of measured and predicted phases of these elements, in the same method. Most of those were relaxed by a learned potential and then loosely by DFT, which in a few left the potential's cell as it was.", "In our tests the cohesive energies of 22 transition metals missed by 0.4 eV per atom on average, and a compound carries its elements' errors in proportion.", "The states at the Fermi level are averaged over about 0.1 eV.", "A label such as Ga1 counts that element's sites, in the structure's order.", "The formation energy is relative to hcp Mg, fcc Pt and α-Ga.", "Our list of phases has no other structure of this formula, so none was compared."], "structure": {"cell": {"a": 9.367, "b": 5.373, "c": 6.249, "beta": 90.41}, "sites": [["Mg", "4i", 0.3342, 0, 0.0872], ["Pt", "2a", 0, 0, 0], ["Ga", "4i", 0.1704, 0, 0.6726], ["Ga", "8j", 0.0864, 0.257, 0.3299]], "relaxed_in": "r²SCAN", "before_relaxation": {"source": "a calculated one from the Alexandria database", "space_group": "C2/m", "cell": {"a": 10.054, "b": 5.23, "c": 6.26, "beta": 93.49}, "sites": [["Mg", "4i", 0.3483, 0, 0.093], ["Pt", "2a", 0, 0, 0], ["Ga", "4i", 0.1645, 0, 0.6965], ["Ga", "8j", 0.0999, 0.2543, 0.3391]]}}, "values": {"formation_energy_eV_per_atom": -0.251, "energy_above_hull_meV_per_atom": 85, "cohesive_energy_eV_per_atom": 3.15, "band_gap_eV": 0.0, "states_at_fermi_level_per_eV_per_atom": 0.31, "unenhanced_sommerfeld_coefficient_mJ_per_K2_per_mol_of_atoms": 0.73, "density_g_per_cm3": 6.99, "volume_Å3_per_atom": 17.47, "magnetic_order": "none", "formation_energy_with_spin_orbit_eV_per_atom": -0.246, "band_gap_with_spin_orbit_eV": 0.0, "states_at_fermi_level_with_spin_orbit_per_eV_per_atom": 0.31, "dimensions_of_bonding": 3, "is_polar": false, "nearest_neighbours_Å": {"Pt–Ga": 2.6, "Mg–Ga": 3.0}, "neighbours": {"Mg": "9 Ga at 3.00 to 3.10 Å, 3 Pt (2 at 3.15 and 1 at 3.17 Å) and 3 Mg at 3.30 Å", "Pt": "6 Ga (2 at 2.60 and 4 at 2.61 Å) and 6 Mg (4 at 3.15 and 2 at 3.17 Å) [icosahedron]", "Ga1": "1 Pt at 2.60 Å, 6 Ga (2 at 2.63, 2 at 2.66 and 2 at 2.77 Å) and 3 Mg (1 at 3.00 and 2 at 3.08 Å)", "Ga2": "1 Pt at 2.61 Å, 6 Ga at 2.61 to 2.77 Å and 3 Mg (1 at 3.01, 1 at 3.09 and 1 at 3.10 Å)"}, "lowest_mixture_of_other_formulas": [{"formula": "MgPtGa2", "space_group": "Cmcm", "share_of_atoms": 0.444, "formation_energy_eV_per_atom": -0.637, "structure_is_from": "OQMD"}, {"formula": "Mg2Ga5", "space_group": "I4/mmm", "share_of_atoms": 0.389, "formation_energy_eV_per_atom": -0.137, "structure_is_from": "the Materials Project"}, {"formula": "Ga", "share_of_atoms": 0.167}], "energy_above_that_mixture_meV_per_atom": 85}, "notes_on_the_results": {"notes": ["The crystal's structure is within 0.1 Å of space group P-3m1.", "No moments survive from a start with parallel spins."]}, "run_times": {"relaxation_and_ground_state": ["The learned potential PET-MAD, first guess at the structure, which DFT may not use (9 atoms): 11 s on 4 vCPUs (AMD EPYC).", "r²SCAN single point, 2 runs (9 atoms): 17 s (60 k-points, spin-polarised) and 19 s (240 k-points, light settings) on 4 vCPUs (Intel Xeon).", "r²SCAN single point (9 atoms, 240 k-points, spin-polarised, light settings): 7 s on 16 vCPUs (Intel Xeon).", "r²SCAN relaxation, 3 runs (9 atoms): from 19 s (245 k-points, 7 steps) to 35 s (576 k-points, 5 steps) on 16 vCPUs (Intel Xeon), summing to 83 s.", "r²SCAN single point with band energies (9 atoms, 300 k-points, bands at 375 k-points): 17 s on 16 vCPUs (Intel Xeon).", "r²SCAN single point with density of states (9 atoms, 135 k-points, 1,080-point k-mesh for the density of states): 10 s on 16 vCPUs (AMD EPYC).", "r²SCAN+SOC single point with density of states (9 atoms, 135 k-points, 1,080-point k-mesh for the density of states): 59 s on 16 vCPUs (Intel Xeon).", "Together these used 50 vCPU-minutes."]}}